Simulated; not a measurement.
{"formula": "Ni2RhS4", "space_group": "Imma", "property": "electric field gradients and quadrupole couplings", "method": {"name": "r²SCAN", "program": "our DFT code", "known_error": "In our tests on 74 crystals, none a known magnet or with a U, 83 quadrupole couplings lay typically 10% from the measured ones, but small ones can be far off, and in four salts with nearly degenerate d orbitals Fe's Mössbauer splittings were mostly 1.6 to 3 times too large."}, "notes": ["The gradients are for atoms at rest. Vzz is the tensor's principal value of largest size. A coupling is the size of eQVzz/h, for the isotope's tabulated quadrupole moment Q (Stone, IAEA, INDC(NDS)-0833, 2021). A site's number counts its element's sites in the structure's order.", "The gradients are those of the magnetic state, whose order, uneven filling of the orbitals or slight distortion can give a site a gradient or an asymmetry that the structure's symmetry forbids. Where it makes a site's atoms differ, the largest is given. An NQR line leaves out the hyperfine field of that order, which would split it.", "The remaining notes are on the crystal's structure and ground state.", "Without a U, r²SCAN can turn an insulating sulfide or selenide with moments into a metal, as r²SCAN did GaV₄S₈ in our tests, though most such metals had no gap in HSE06 either."], "caution": "Some of these results are doubtful; see the notes after them.", "structure": {"cell": {"a": 6.721, "b": 6.784, "c": 9.537}, "sites": [["Ni", "4c", 0.25, 0.25, 0.25], ["Ni", "4e", 0, 0.25, 0.6252], ["Rh", "4a", 0, 0, 0], ["S", "8h", 0, 0.0159, 0.2471], ["S", "8i", 0.2404, 0.25, 0.0108]], "relaxed_in": "r²SCAN", "starting_structure": "a calculated one from the Materials Project"}, "values": {"sites": {"Ni1": {"Vzz_1e21_V_per_m2": -2.49, "asymmetry": 0.51, "isotope": "61Ni", "quadrupole_coupling_size_MHz": 9.76, "highest_NQR_line_MHz": 5.09}, "Ni2": {"Vzz_1e21_V_per_m2": -2.71, "asymmetry": 0.88, "isotope": "61Ni", "quadrupole_coupling_size_MHz": 10.6, "highest_NQR_line_MHz": 5.96}, "Rh": {"Vzz_1e21_V_per_m2": -4.36, "asymmetry": 0.07}, "S1": {"Vzz_1e21_V_per_m2": -2.04, "asymmetry": 0.16, "Vzz_axis": "at 76° to its shortest bond (to Ni)", "isotope": "33S", "quadrupole_coupling_size_MHz": 3.43, "highest_NQR_line_MHz": 1.72}, "S2": {"Vzz_1e21_V_per_m2": 2.0, "asymmetry": 0.46, "Vzz_axis": "at 38° to its shortest bond (to Ni)", "isotope": "33S", "quadrupole_coupling_size_MHz": 3.35, "highest_NQR_line_MHz": 1.74}}}, "ground_state": {"method": "r²SCAN", "program": "our DFT code", "energy_above_hull_meV_per_atom": 0, "magnetic_order": "ferrimagnetic", "kind_of_order_is_decided_in_this_method": false}, "notes_on_the_results": {"notes": ["By Löwdin's projections, S1's p orbital along the axis of Vzz holds 1.52 electrons, and the two across it 1.51 each on average; S2's p orbital along the axis of Vzz holds 1.49 electrons, and the two across it 1.50 each on average. These counts move charge from anions to cations, so they compare only between sites with like neighbours, and to about 0.03 electron. In our tests an imbalance of under 0.2 electron followed the gradient poorly.", "The gradient at Ni1 and Ni2 is less sure than the known error says. In our repeats of gradients over 0.3 × 10²¹ V/m² that passed our other checks, our DFT code's and VASP's sizes differed by over a quarter at 17 of 48 sites of Ni and 12 of 44 of Ir, against 4% of all others.", "At Ni1, Ni2 and Rh, a coarser mesh of k-points may change the gradient by up to a quarter, or by 0.04 × 10²¹ V/m² where it is small.", "Where the asymmetry is near 1, Vzz's sign and axis say little.", "The remaining notes are on the crystal's structure and ground state.", "DFT often gives a metal weak moments that the real one lacks, so this one's may not be real."]}, "run_times": {"this_property": ["Our DFT code, r²SCAN single point with electric field gradients, 2 runs (14 atoms, spin-polarised): 56 s (432 k-points) and 3.1 min (10×10×10 k-mesh) on 16 vCPUs (AMD EPYC).", "Our DFT code, r²SCAN single point (14 atoms, 432 k-points, spin-polarised): 66 s on 16 vCPUs (AMD EPYC).", "Together these used 83 vCPU-minutes."]}}